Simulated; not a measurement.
{"formula": "WSeS", "space_group": "P-3m1", "property": "electric field gradients and quadrupole couplings", "method": {"name": "r²SCAN+rVV10", "program": "our DFT code", "known_error": "In our tests on 74 crystals, 83 quadrupole couplings of various elements lay typically 10% from the measured ones, and within 25% four times in five, though small ones can be far off."}, "notes": ["The gradients are for atoms at rest. Vzz is the tensor's principal value of largest size. A coupling is the size of eQVzz/h, for the isotope's tabulated quadrupole moment Q (Stone, IAEA, INDC(NDS)-0833, 2021).", "Spin–orbit coupling is left out, which can move the gradients at and beside W. In our tests it moved some heavy elements' by next to nothing, and Bi's in Bi₂Se₃ by over half.", "We haven't compared a gradient at W with measurement, so the known error doesn't cover it."], "caution": "The crystal's structure or ground state is in some doubt; see the notes after the results.", "values": {"sites": {"W": {"Vzz_1e21_V_per_m2": -16.8, "asymmetry": 0.0}, "Se": {"Vzz_1e21_V_per_m2": -8.18, "asymmetry": 0.0}, "S": {"Vzz_1e21_V_per_m2": -4.85, "asymmetry": 0.0, "Vzz_axis": "along c", "isotope": "33S", "quadrupole_coupling_size_MHz": 8.14, "highest_NQR_line_MHz": 4.07}}}, "structure": {"cell": {"a": 3.234, "c": 12.83}, "sites": [["W", "2d", "1/3", "2/3", 0.2402], ["Se", "2d", "1/3", "2/3", 0.6274], ["S", "2d", "1/3", "2/3", 0.879]], "relaxed_in": "r²SCAN+rVV10", "starting_structure": "a calculated one from the Materials Project"}, "ground_state": {"method": "r²SCAN+rVV10", "program": "our DFT code", "energy_above_hull_meV_per_atom": 11, "magnetic_order": "none"}, "notes_on_the_results": {"notes": ["By Löwdin's projections, S's p orbital along the axis of Vzz holds 1.56 electrons, and the two across it 1.40 each on average. These counts move charge from anions to cations, so they compare only between sites with like neighbours, and to about 0.03 electron. In our tests an imbalance of under 0.2 electron followed the gradient poorly.", "The remaining notes are on the crystal's structure and ground state.", "Only estimates put some other structures of this formula higher, so one may still be lower. They rest on stored DFT results in VASP's r²SCAN+rVV10, shifted by a fit to the scale of our DFT code's r²SCAN+rVV10. Only the shift depends on structures that a learned potential relaxed.", "At its size, the gap in r²SCAN+rVV10 is typically 20 to 40% too narrow, by our tests, and can be under half the real one."]}, "run_times": {"this_property": ["Our DFT code, r²SCAN+rVV10 single point with electric field gradients (6 atoms, 432 k-points): 7 s on 4 vCPUs (AMD EPYC).", "Our DFT code, r²SCAN+rVV10 single point (6 atoms, 432 k-points): 10 s on 4 vCPUs (AMD EPYC).", "Together these used 68 vCPU-seconds."]}}